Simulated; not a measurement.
{"material": "amorphous Dy₀.₆Ba₀.₄O₁.₃ on 4H-SiC", "family": "amorphous insulators on GaN and silicon carbide", "design": {"channel": "4H-SiC", "host": "Dy", "guest": "Ba", "share": 0.4, "nitrogen": 0}, "what": "one cell of amorphous Dy₀.₆Ba₀.₄O₁.₃", "formula": "Ba16Dy24O52", "method": "Quenched from the melt with the learned potential PET-MAD, which also gave the vibrations, and relaxed with its cell in r²SCAN (our DFT code). The gap with vibrations is from one snapshot, so its difference from the gap at rest is noisy. A gap is at Γ. It passes over one filled level for every 20 anions, and up to as many empty ones that are spread over fewer than ten atoms. The optical permittivity is from r²SCAN in VASP.", "check_against_measurements": {"summary": "Barriers for holes were compared with 18 photoemission values from three groups, mostly of simple oxides on GaN. A change of insulator within one group's values was 0.63 eV off, against 1.03 eV for predicting no change, but among the metal oxides alone it was hardly better than predicting no change. Barriers for electrons failed the same check (1.6 eV off, no better than no change), and oxynitrides, the interface's own dipole and the other properties are unchecked.", "properties": {"barrier for holes": {"bar": "missed, with an error in a change of 0.63 eV, where 0.5 was allowed and predicting no change gives 1.03", "least_change_taken_as_resolved": "0.65 eV"}}, "failed": {"barrier for electrons": "an error in a change of 1.63 eV, against a bar of 0.50 and 1.60 for predicting no change"}}, "known_limit": "Against 12 measured cases on GaN and SiC, ten of this method's conduction edges were within about 0.8 eV, as often high as low. MgO's was about 3 eV too low, and that of an oxide of Al and Ti 1.5 eV too high. So a change in the barrier for electrons between insulators was no better than predicting none. Where our DFT code holds a lanthanide's 4f shell in the core, it uses pslibrary's PAW files with an added f projector. That projector was set by agreement with VASP, so a repeat in VASP isn't wholly independent.", "caveats": ["The learned potential treated Dy as Y. DFT has Dy with its 4f shell in the core, so the edges leave out any 4f levels.", "By our own rule, a cell is partly crystallised if its cations' strongest Bragg peak is over half a perfect crystal's. Glassy ones have 0.15 to 0.4 of it, and some lie between.", "The hybrid's gaps of these glasses can miss those of real films by about 2 eV either way. Silica's is 9.9 eV against a measured 8.9 (Afanas'ev and Stesmans, 2000), and MgO's barriers on GaN are 2.3 eV for holes and 0.1 for electrons, against a measured 1.2 and 2.8 (Supardan and colleagues, 2019)."], "quench_ps": 13.8, "partly_crystallised": false, "density_g_cm3": 6.756, "optical_permittivity_zz": 3.665, "gap_ev": {"r2scan": 3.073, "hse06": 3.985, "dielectric_dependent_pbe0": 4.909, "dielectric_dependent_pbe0_with_vibrations": 4.881}, "cations": {"Ba": {"anions_around": 5.375, "median_bond_angstrom": 2.689}, "Dy": {"anions_around": 5.583, "median_bond_angstrom": 2.253}}, "largest_force_left_ev_angstrom": 0.05, "structure_from_learned_potential": {"lattice_angstrom": [[12.05, 0.0, 0.0], [0.0, 12.05, 0.0], [0.0, 0.0, 12.05]], "sites_fractional": [["Ba", 0.8052, 0.9908, 0.7329], ["O", 0.0137, 0.0275, 0.4154], ["O", 0.2932, 0.9042, 0.0487], ["Ba", 0.8205, 0.6194, 0.837], ["Dy", 0.6946, 0.0539, 0.0926], ["O", 0.8948, 0.6715, 0.0208], ["Ba", 0.3101, 0.1641, 0.4265], ["O", 0.137, 0.541, 0.961], ["O", 0.1583, 0.2974, 0.3672], ["O", 0.4777, 0.1784, 0.6808], ["Dy", 0.9132, 0.012, 0.2569], ["Ba", 0.7555, 0.7806, 0.1515], ["Dy", 0.4452, 0.8236, 0.0021], ["O", 0.1654, 0.3891, 0.7251], ["Dy", 0.4882, 0.4169, 0.4531], ["Dy", 0.9474, 0.0837, 0.9862], ["O", 0.1244, 0.7806, 0.4682], ["Dy", 0.9166, 0.1621, 0.5101], ["Ba", 0.206, 0.879, 0.2751], ["O", 0.3669, 0.4342, 0.8337], ["O", 0.934, 0.8248, 0.6278], ["Dy", 0.6638, 0.1445, 0.373], ["O", 0.3546, 0.4383, 0.1265], ["O", 0.0234, 0.2186, 0.8904], ["O", 0.6329, 0.3026, 0.4624], ["O", 0.5191, 0.0365, 0.4283], ["O", 0.585, 0.1515, 0.2039], ["Ba", 0.4308, 0.987, 0.6457], ["Dy", 0.0654, 0.9319, 0.5595], ["Dy", 0.263, 0.4236, 0.2897], ["Dy", 0.225, 0.0641, 0.0215], ["Dy", 0.7638, 0.2777, 0.9549], ["O", 0.5969, 0.3321, 0.0112], ["O", 0.2705, 0.1534, 0.8656], ["Dy", 0.4598, 0.2751, 0.1501], ["O", 0.8615, 0.434, 0.9518], ["O", 0.8671, 0.4876, 0.2082], ["Ba", 0.9977, 0.28, 0.2288], ["Ba", 0.9513, 0.3666, 0.759], ["Dy", 0.2689, 0.6731, 0.4856], ["O", 0.1321, 0.5478, 0.4778], ["O", 0.8718, 0.6288, 0.4801], ["O", 0.0631, 0.054, 0.1359], ["Ba", 0.4692, 0.6591, 0.7564], ["O", 0.3279, 0.6774, 0.9141], ["O", 0.4551, 0.6813, 0.1224], ["O", 0.851, 0.9481, 0.0781], ["O", 0.6198, 0.5711, 0.8869], ["O", 0.5259, 0.4123, 0.6528], ["Dy", 0.4854, 0.6578, 0.2967], ["Dy", 0.3434, 0.3054, 0.696], ["Dy", 0.2818, 0.6008, 0.0714], ["O", 0.5732, 0.9134, 0.1008], ["O", 0.7465, 0.1144, 0.5695], ["O", 0.3115, 0.1858, 0.1189], ["O", 0.46, 0.8573, 0.8192], ["O", 0.212, 0.9653, 0.6593], ["Ba", 0.0366, 0.8213, 0.0505], ["Dy", 0.2004, 0.5494, 0.7918], ["Dy", 0.9785, 0.5153, 0.0597], ["Dy", 0.5357, 0.9236, 0.2931], ["Dy", 0.0111, 0.661, 0.582], ["O", 0.3641, 0.5538, 0.3848], ["O", 0.3275, 0.3669, 0.5271], ["O", 0.8448, 0.1797, 0.3462], ["O", 0.0177, 0.5845, 0.7424], ["O", 0.7663, 0.0968, 0.9109], ["O", 0.3806, 0.8025, 0.367], ["O", 0.1164, 0.4556, 0.1784], ["O", 0.204, 0.2006, 0.6102], ["O", 0.4139, 0.3137, 0.3194], ["Ba", 0.7911, 0.818, 0.4491], ["Ba", 0.0185, 0.627, 0.305], ["Ba", 0.6671, 0.5055, 0.1146], ["Dy", 0.132, 0.1174, 0.7564], ["O", 0.5961, 0.5144, 0.3255], ["O", 0.9297, 0.829, 0.2716], ["O", 0.1726, 0.7059, 0.1747], ["O", 0.9776, 0.0702, 0.6588], ["O", 0.6223, 0.7736, 0.328], ["O", 0.7107, 0.3239, 0.7852], ["Ba", 0.2224, 0.8358, 0.8176], ["Ba", 0.2208, 0.3342, 0.9743], ["O", 0.8409, 0.1868, 0.1], ["Ba", 0.791, 0.4465, 0.4076], ["Dy", 0.552, 0.4153, 0.844], ["Dy", 0.138, 0.3679, 0.5358], ["Dy", 0.6318, 0.2529, 0.6373], ["O", 0.7252, 0.9837, 0.2797], ["O", 0.954, 0.3338, 0.5431], ["O", 0.2715, 0.6694, 0.6644], ["O", 0.0848, 0.9829, 0.9019]]}, "structure_after_r2scan": {"lattice_angstrom": [[11.137, -0.107, 0.357], [-0.107, 12.738, 0.192], [0.357, 0.192, 12.021]], "sites_fractional": [["Ba", 0.7546, 0.9939, 0.7529], ["O", 0.0306, 0.0127, 0.4175], ["O", 0.3466, 0.9279, 0.9468], ["Ba", 0.8129, 0.7015, 0.8385], ["Dy", 0.6813, 0.0363, 0.1108], ["O", 0.897, 0.6797, 0.0245], ["Ba", 0.2699, 0.1674, 0.4196], ["O", 0.156, 0.5476, 0.9531], ["O", 0.1232, 0.3192, 0.3602], ["O", 0.4807, 0.1907, 0.6736], ["Dy", 0.9237, 0.02, 0.2546], ["Ba", 0.7594, 0.7716, 0.1706], ["Dy", 0.4815, 0.8141, 0.9906], ["O", 0.1543, 0.3919, 0.7201], ["Dy", 0.4815, 0.4042, 0.4449], ["Dy", 0.9469, 0.0626, 0.9867], ["O", 0.118, 0.778, 0.4879], ["Dy", 0.9263, 0.1589, 0.5186], ["Ba", 0.1893, 0.8813, 0.2975], ["O", 0.3679, 0.4383, 0.8285], ["O", 0.9204, 0.8169, 0.6572], ["Dy", 0.6579, 0.1378, 0.3781], ["O", 0.3694, 0.4375, 0.1159], ["O", 0.9672, 0.2007, 0.8692], ["O", 0.6336, 0.2979, 0.4449], ["O", 0.4879, 0.0336, 0.4317], ["O", 0.5926, 0.1589, 0.2052], ["Ba", 0.4457, 0.0127, 0.6405], ["Dy", 0.059, 0.9292, 0.5751], ["Dy", 0.2603, 0.4267, 0.2801], ["Dy", 0.2505, 0.0666, 0.9837], ["Dy", 0.7768, 0.2522, 0.9615], ["O", 0.6043, 0.334, 0.0097], ["O", 0.2581, 0.1848, 0.8369], ["Dy", 0.4661, 0.2744, 0.1434], ["O", 0.8883, 0.3954, 0.9993], ["O", 0.8668, 0.5141, 0.2191], ["Ba", 0.9495, 0.309, 0.2239], ["Ba", 0.922, 0.3978, 0.7698], ["Dy", 0.268, 0.6675, 0.4907], ["O", 0.1115, 0.5516, 0.4986], ["O", 0.8502, 0.6452, 0.4928], ["O", 0.0885, 0.0295, 0.1207], ["Ba", 0.5064, 0.6533, 0.7494], ["O", 0.3607, 0.6976, 0.9122], ["O", 0.497, 0.6681, 0.1149], ["O", 0.8484, 0.9351, 0.0834], ["O", 0.6568, 0.5475, 0.8616], ["O", 0.5337, 0.4068, 0.6416], ["Dy", 0.4892, 0.6525, 0.2962], ["Dy", 0.3446, 0.3139, 0.7014], ["Dy", 0.2992, 0.5993, 0.0628], ["O", 0.5508, 0.903, 0.1369], ["O", 0.7244, 0.1091, 0.5655], ["O", 0.3194, 0.1914, 0.0834], ["O", 0.6071, 0.8157, 0.8427], ["O", 0.2178, 0.9825, 0.653], ["Ba", 0.0554, 0.8256, 0.0559], ["Dy", 0.202, 0.5451, 0.779], ["Dy", 0.9818, 0.5301, 0.0554], ["Dy", 0.5253, 0.9046, 0.3212], ["Dy", 0.9946, 0.6663, 0.5939], ["O", 0.349, 0.5471, 0.3799], ["O", 0.3092, 0.346, 0.5281], ["O", 0.8585, 0.161, 0.3511], ["O", 0.0097, 0.5942, 0.7578], ["O", 0.7403, 0.0818, 0.937], ["O", 0.3737, 0.7843, 0.3742], ["O", 0.1241, 0.4851, 0.171], ["O", 0.114, 0.2, 0.58], ["O", 0.4023, 0.3113, 0.3127], ["Ba", 0.8027, 0.8336, 0.4566], ["Ba", 0.0293, 0.6311, 0.3058], ["Ba", 0.6636, 0.5065, 0.1002], ["Dy", 0.1027, 0.1245, 0.7479], ["O", 0.5927, 0.5144, 0.3265], ["O", 0.9567, 0.8349, 0.2713], ["O", 0.2007, 0.717, 0.1629], ["O", 0.9509, 0.046, 0.6623], ["O", 0.6234, 0.765, 0.3575], ["O", 0.714, 0.3011, 0.7926], ["Ba", 0.2243, 0.8329, 0.8046], ["Ba", 0.2092, 0.3387, 0.9764], ["O", 0.8574, 0.1563, 0.1156], ["Ba", 0.7834, 0.4715, 0.423], ["Dy", 0.566, 0.4049, 0.8424], ["Dy", 0.1097, 0.3727, 0.5367], ["Dy", 0.6526, 0.2627, 0.625], ["O", 0.7207, 0.9792, 0.2959], ["O", 0.902, 0.3295, 0.5602], ["O", 0.2946, 0.6684, 0.6655], ["O", 0.0979, 0.9909, 0.8872]]}, "run_times": ["r²SCAN and HSE06 on the channel's crystal in our DFT code (8 atoms): 8 s on 16 vCPUs (Intel Xeon).", "melt, quench and vibrations of the glass with PET-MAD, 6 runs (92 atoms): 1,595 to 1,650 s each on 4 vCPUs (AMD EPYC).", "r²SCAN relaxation of the glass in our DFT code, 6 runs (92 atoms): 220 to 432 s each on 16 vCPUs (Intel Xeon).", "levels of the glass in our DFT code, once with HSE06 and twice with dielectric-dependent PBE0, 6 runs (92 atoms): 389 to 775 s each on 16 vCPUs (Intel Xeon).", "melt and quench of the insulator on the channel with PET-MAD, 10 runs (272 atoms): 1,109 to 1,597 s each on 16 vCPUs (AMD EPYC).", "r²SCAN relaxation of the stack in our DFT code, 10 runs (368 atoms): 346 to 741 s each on 16 vCPUs (Intel Xeon)."]}